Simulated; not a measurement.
{"formula": "Ti2Pt3Ga", "space_group": "P2/m", "property": "Bader charges", "method": {"name": "r²SCAN, with Bader's analysis of the density", "program": "our DFT code", "known_error": "In our tests on over 100 crystals, our DFT code's and VASP's mean charges of an element differed by 0.01 e in the median, and by about 0.3 e at most, in perchlorates, where our DFT code's match a calculation with all the electrons."}, "notes": ["Sites are numbered by element in the order of the structure's list, and are given only where an element's atoms differ by 0.05 e or more.", "A Bader charge is not an oxidation state: in a salt it's usually smaller, and in an alloy it also counts how the atoms share the space.", "Our own script averages the atoms' charges, and gives any maximum of the density on a bond between two like atoms of a non-metal or metalloid to those atoms.", "Electrons between the atoms, as in an electride, count as an atom's unless the density has a maximum there.", "The values leave out spin–orbit coupling.", "The remaining notes are on the crystal's structure and ground state.", "r²SCAN can give a metal moments that are too large, or that the real one lacks, and can choose the wrong order."], "values": {"mean_charges_e": {"Ti": 1.42, "Pt": -1.21, "Ga": 0.79}, "charges_of_unlike_sites_e": {"Pt1": -1.02, "Pt2": -1.3}, "mean_basin_volumes_Å3": {"Ti": 9.7, "Pt": 20.2, "Ga": 11.0}}, "structure": {"cell": {"a": 4.722, "b": 2.833, "c": 7.14, "beta": 107.5}, "sites": [["Ti", "2m", 0.2474, 0, 0.3506], ["Pt", "1b", 0, 0.5, 0], ["Pt", "2n", 0.2608, 0.5, 0.6824], ["Ga", "1d", 0.5, 0, 0]], "relaxed_in": "r²SCAN", "starting_structure": "a calculated one from the Alexandria database"}, "ground_state": {"method": "r²SCAN", "program": "our DFT code", "energy_above_hull_meV_per_atom": 79, "magnetic_order": "antiferromagnetic"}, "run_times": {"this_property": ["Our DFT code, r²SCAN single point with Bader charges (12 atoms, 480 k-points, spin-polarised): 40 s on 16 vCPUs (AMD EPYC)."]}}